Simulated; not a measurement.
{"step": "SiHCH2CHCH2* → CH2CHCH2* + SiH*", "face": "NiSi(111)", "about": "Part of a network of reactions for the thermal atomic layer deposition of NiSi on itself. The slab was cut from the crystal at rev-vdW-DF2's lattice (a = 5.156, b = 3.364, c = 5.600 Å), and is 8.2 Å thick, with its lowest 57% of atoms held and Ni and Si outermost. In rev-vdW-DF2 it had the lowest surface energy, by only 1 to 3%, of 39 endings of 9 low-index faces that aren't polar, each in its smallest cell, at chemical potentials midway between those of the film's equilibria with its two neighbouring solids. In rev-vdW-DF2's tests of this slab with Cl, CO and an adatom, a finer k-mesh than the energies' moved an energy of adsorption by up to 0.01 eV (0.8%), a wider cell (where the site was the same) by 0.009 eV (0.7%), and more held layers by 0.03 eV (2.3%), where the percentages are of those energies' mean size.", "method": "Plane-wave PAW DFT in our DFT code. rev-vdW-DF2 made the structures and vibrations, from starts that learned potentials proposed, and r²SCAN+rVV10, optB88-vdW and RPBE are single points on those structures. optB88-vdW is close kin to rev-vdW-DF2, so their agreement shows little, and RPBE has no dispersion, so it binds large fragments too weakly. A star marks what is adsorbed. Each fragment is alone in its cell on a clean face, where a film that grows is crowded and rough. Energies are electronic, with no zero-point energy unless they say so. The slab is Ni42Si48, with its lowest 51 atoms held, in a cell of 1.16 nm² by 25 Å, with a dipole correction. Its k-mesh is 2×2 shifted for structures and 3×3 shifted for energies, which are extrapolated from a Gaussian smearing of 0.2 eV. Each energy had a search for lower electronic states. rev-vdW-DF2's also tested for a magnet, and the other methods have spin only where it found one. Wavenumbers are with the slab held still, so by the reduced mass the stretch of a bond to one of its atoms is too low, by up to about half where that atom is much the lighter. Reactants and products are each at their lowest found, and apart, from runs that aren't among those timed here. Atoms count as bonded within 1.22 times the sum of their covalent radii plus 0.1 Å, and hollows of different stacking aren't told apart.", "search": "The learned potential PET-MAD began 18 scans and 40 guesses with the bonds half made, and refined the lowest, which it also tried at 24 other places. Another learned potential climbed from 32 copies of the lowest tops. DFT tried 2 of the lowest paths, and a lower one may exist. Moves between sites and conformers are taken to be faster than the step. One calculator jumped between all these structures, which is the likely cause of any warning on its trajectory's energy.", "known_errors": ["Against 15 barriers of small molecules on Ru, Rh, Ir and NiAl, derived from measurements (three are those of functionals that match molecular beams, one of them RPBE), the mean absolute error was 0.41 eV (46% of the mean size) in rev-vdW-DF2, 0.50 (55%) in r²SCAN+rVV10, 0.35 (39%) in optB88-vdW and 0.16 (18%) in RPBE. On average rev-vdW-DF2 put the 7 from the gas 0.56 eV (77%) too low, the 5 splittings on the surface 0.29 eV (31%) too low and the 3 recombinations 0.28 eV (22%) too high. In rev-vdW-DF2, 29 differences between them of over 0.2 eV (0.87 on average) were 58% off, and 86% had the right sign. So rev-vdW-DF2 missed our pass mark (0.2 eV and 25%, with differences under 50% off and 85% right in sign). RPBE met it. Trends between faces are barely tested. No measured case had a halogen, a precursor or a large ligand, or was on Mo or a silicide.", "A random 162 steps were searched again on PET-MAD alone, about three times as hard and from another seed. In rev-vdW-DF2 its top was over 0.1 eV lower (about 14% of a typical barrier) in 24, and that much higher in 11. Only 10 of the lower ones were converged saddles that lead to the products, and those were at most 0.5 eV lower.", "As a test of the program alone, VASP made r²SCAN+rVV10 single points on the same structures for 1099 steps of smaller fragments without spin. Its barriers differed from our DFT code's by a mean 0.004 eV (0.6% of their mean size), and by at most 0.03."], "outcome": "The top is a saddle that was converged on DFT's forces, with a negative curvature along its mode. DFT relaxations from its two sides gave the structures before and after it. Those could stop at 0.05 eV/Å, so either may be a shelf and no true minimum.", "top_above_the_reactants_eV": {"rev-vdW-DF2": 0.89, "r²SCAN+rVV10": 0.98, "optB88-vdW": 0.88, "RPBE": 0.86, "range": "0.12 eV, 13% of their mean size (0.10 eV without RPBE)"}, "reaction_energy_eV": {"rev-vdW-DF2": -0.82, "r²SCAN+rVV10": -1.01, "optB88-vdW": -0.77, "RPBE": -0.76, "range": "0.25 eV, 30% of their mean size (0.24 eV without RPBE)", "signs": "agree"}, "rates": {"about": "By transition-state theory, at kT/h over the highest in free energy of the top and the two sides, with no tunnelling, diffusion or count of equivalent paths. Where two fragments meet, a constant is per site, and is to be multiplied by both coverages. The adsorbate's atoms vibrate harmonically on a rigid slab, with imaginary modes and those under 50 cm⁻¹ raised to that, which understates the entropy of what is loosely bound.", "°C": [200, 300, 400], "forward": {"rev-vdW-DF2_zero_point_change_to_the_top_eV": -0.05, "rev-vdW-DF2_prefactor_over_the_top_at_300_°C_per_s": "4.0e+13", "log10_rate_constant_per_s": {"rev-vdW-DF2": [4.5, 6.2, 7.4], "r²SCAN+rVV10": [3.6, 5.4, 6.7], "optB88-vdW": [4.6, 6.3, 7.5], "RPBE": [4.8, 6.5, 7.6], "range": [1.2, 1.1, 0.9], "range_without_RPBE": [1.0, 0.9, 0.8]}}, "backward": {"rev-vdW-DF2_zero_point_change_to_the_top_eV": -0.04, "rev-vdW-DF2_prefactor_over_the_top_at_300_°C_per_s": "6.5e+13", "log10_rate_constant_per_s": {"rev-vdW-DF2": [-4.1, -0.9, 1.3], "r²SCAN+rVV10": [-7.1, -3.4, -0.8], "optB88-vdW": [-3.5, -0.4, 1.8], "RPBE": [-3.2, -0.1, 2.0], "range": [3.9, 3.3, 2.8], "range_without_RPBE": [3.6, 3.0, 2.6]}}}, "in_rev-vdW-DF2": {"apart": {"SiHCH2CHCH2*": "C to 1 Si (×2); Si to 1 Ni and 2 Si", "CH2CHCH2*": "C to 1 Si (×3)", "SiH*": "Si to 2 Ni and 3 Si"}, "along_the_path": {"before": {"eV_against_the_top_on_the_structures_mesh": -0.89, "parting_C6–Si9_Å": 1.92, "bonded": "C to 1 Si (×2); Si to 1 Ni and 2 Si"}, "top": {"eV_against_the_top_on_the_structures_mesh": 0.0, "parting_C6–Si9_Å": 2.32, "bonded": "C to 1 Si; Si to 1 Ni and 3 Si"}, "after": {"eV_against_the_top_on_the_structures_mesh": -0.41, "parting_C6–Si9_Å": 4.78, "bonded": "C to 1 Si; Si to 1 Ni and 3 Si"}}, "at_the_top": {"bonds_to_the_slab_Å": {"C1–Si(s)": [1.98], "Si9–Si(s)": [2.35, 2.52, 2.61], "Si9–Ni(s)": [2.38]}, "own_bonds_Å": {"C1–C4": 1.46, "C4–C6": 1.39, "C6–Si9": 2.32, "Si9–H10": 1.51}, "bader_charge_e": -0.35, "bader_charges_e": {"C1": -0.56, "C4": -0.04, "C6": -0.23, "Si9": 0.86}, "work_function_eV": {"clean": 4.92, "with_it": 4.3}, "d_band_centre_of_the_bonded_atoms_when_clean_eV": -1.9, "largest_move_of_a_slab_atom_Å": 0.56, "wavenumbers_cm-1": "234i 95 126 134 191 242 292 308 367 492 511 605 698 739 850 897 958 1010 1040 1189 1237 1359 1410 1488 2022 2942 3005 3007 3045 3096", "structure_Å": "C1 0.00 0.00 1.99; H2 0.56 -0.80 2.49; H3 0.41 0.98 2.29; C4 -1.44 -0.07 2.21; H5 -2.02 0.83 1.99; C6 -2.14 -1.18 2.69; H7 -3.15 -1.02 3.06; H8 -1.57 -1.99 3.16; Si9 -2.93 -2.57 1.01; H10 -3.26 -3.60 2.06; Si(s) 0.50 -0.08 0.08; Si(s) -4.07 -4.06 -0.68; Ni(s) -4.67 -1.69 -0.35; Si(s) -2.66 -0.46 -0.49; Si(s) -0.97 -2.99 -0.21"}}, "doubts": ["Some of these results are doubtful; see the notes after them."], "notes_on_the_results": {"doubts": ["SiHCH2CHCH2* moves an atom of the slab by 1.12 Å, so it doesn't simply lie on the face as that was cut."]}, "run_times": ["a search for a fragment's poses with the learned potential PET-MAD (100 atoms): 795 s on 16 vCPUs (AMD EPYC).", "a search for a step's saddles with the learned potential PET-MAD (100 atoms): 1,362 s on 16 vCPUs (AMD EPYC).", "rev-vdW-DF2 search for a saddle and its ends in our DFT code, with the learned potential PET-MAD choosing the steps (100 atoms): 853 s on 16 vCPUs (AMD EPYC).", "rev-vdW-DF2 relaxation of a slab in our DFT code (90 atoms): 40 s on 16 vCPUs (AMD EPYC).", "rev-vdW-DF2 single point on a slab in our DFT code, with a search for lower electronic states, 3 runs (90 to 100 atoms): 27 to 305 s each on 16 vCPUs (AMD EPYC).", "r²SCAN+rVV10 single point on a slab in our DFT code, with a search for lower electronic states, 2 runs (90 to 100 atoms): 126 to 139 s each on 16 vCPUs (AMD EPYC).", "optB88-vdW single point on a slab in our DFT code, with a search for lower electronic states, 2 runs (90 to 100 atoms): 44 to 68 s each on 16 vCPUs (AMD EPYC).", "RPBE single point on a slab in our DFT code, with a search for lower electronic states, 2 runs (90 to 100 atoms): 29 to 62 s each on 16 vCPUs (AMD EPYC).", "searches for saddles and their ends with a learned potential, and not DFT (100 atoms): 31 s on one shared H100.", "rev-vdW-DF2 force constants of an adsorbate by finite differences in our DFT code, 2 runs (100 atoms): 567 to 620 s each on 16 vCPUs (AMD EPYC)."]}